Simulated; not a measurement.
{"formula": "TiGeO4", "space_group": "P2_1/c", "property": "point defect", "of": {"defect": "N on O's site", "site": ["O", "4e", 0.3534, 0.7023, 0.6571]}, "method": {"name": "HSE06 supercell at one k-point, with the atoms held where r²SCAN left them after a search in PBEsol, and corrected for its size", "program": "VASP 6.6.1, with our DFT code for the band gap and the permittivities, and pydefect 0.10.1 for the correction"}, "notes": ["Only the nearest neighbours are listed, so longer bonds may be left out.", "In such a compound of Ti, HSE06's gap may be too wide as well as too narrow, and the levels' depths err with it.", "The remaining notes are on the crystal's structure and ground state.", "The gap in r²SCAN is typically 20 to 30% too narrow, by our tests."], "caution": "Some of these results are doubtful; see the notes after them.", "values": {"host_band_gap_eV": 3.22, "stable_charges": [0, -1], "transition_levels": [{"charges": "0/-1", "above_valence_band_eV": 1.71, "below_conduction_band_eV": 1.52}]}, "structure": {"cell": {"a": 5.373, "b": 4.492, "c": 5.347, "beta": 113.47}, "sites": [["Ti", "2a", 0, 0, 0], ["Ge", "2d", 0.5, 0, 0.5], ["O", "4e", 0.1603, 0.1864, 0.3554], ["O", "4e", 0.3534, 0.7023, 0.6571]], "relaxed_in": "r²SCAN", "starting_structure": "a calculated one from the Alexandria database"}, "ground_state": {"method": "r²SCAN", "program": "our DFT code", "energy_above_hull_meV_per_atom": 46, "magnetic_order": "none"}, "notes_on_the_results": {"notes": ["Charges from +1 to −1 were calculated, in a supercell of 96 atoms whose images lie 10.7 Å apart. There, at one mean-value k-point, away from Γ, VASP relaxed ten defect structures with PBEsol, and then, with r²SCAN, the best at each charge that the defect held. A relaxation stops, often at its first step in the second functional, once it is predicted to gain under 4 meV more in the first or 8 meV in the second, and that gain is counted. One that runs out of steps may have up to 50 meV left. The size correction (after Kumagai and Oba) uses a static permittivity of 33 to 188 by axis. Of two sites it is on the one that is lowest at a charge of −1, by 0.08 eV in PBEsol. Its other charges were started only there, and on another site its levels may differ.", "VASP then ran HSE06 on three of the defect's structures and on the perfect cell, with the atoms held. Those are the states that were stable in r²SCAN or might become so, and the hybrid hasn't tested any other charge. The valence-band top is the perfect cell's highest level, moved by r²SCAN's step from its k-point to the true top, and the gap of 3.2 eV is HSE06's by our DFT code.", "As the Fermi level rises through the gap, the defect's charge goes from 0 to −1. (0/−1) lies 1.71 eV above the valence-band top and 1.52 eV below the conduction-band bottom. No positive state was found to be stable in the gap (though the crossing (+1/0) lies only 0.30 eV inside the valence band).", "Counting from the valence-band top, the study from r²SCAN's energies, in the same gap, has (+1/0) at 0.22 eV; (0/−1) at 1.73 eV.", "At a charge of −1, it has 1 Ti at 1.85 Å and 2 Ge at 1.88 Å, where O had 2 Ge at 1.91 Å and 1 Ti at 1.97 Å. At a charge of 0, with one unpaired electron and 76% of the atoms' spin on one N, it has 2 Ge at 1.93 Å and 1 Ti at 2.09 Å, where O had 2 Ge at 1.91 Å and 1 Ti at 1.97 Å.", "At a charge of +1, HSE06 leaves a force of 1.2 eV/Å, net of any in the perfect cell, on an atom of a localised state that misses being stable by 0.30 eV, so that state might gain up to some tenths of an eV by relaxing."], "on_the_method": {"known_error": "Only two deep acceptors' levels were checked, which were 0.06 and 0.13 eV deeper than measured."}}, "run_times": {"this_property": ["Our DFT code, r²SCAN single point (12 atoms, 72 k-points): 7 s on 4 vCPUs (Intel Xeon).", "Our DFT code, HSE06 single point with band energies (12 atoms, 90 k-points, bands at 1 k-point): 43 s on 16 vCPUs (Intel Xeon).", "Our DFT code, r²SCAN single point with band energies (12 atoms, 160 k-points, bands at 4 k-points): 13 s on 4 vCPUs (Intel Xeon).", "Our DFT code, r²SCAN DFPT Γ-point phonons, permittivity and Born charges with their ground state (12 atoms, 120 k-points, further k-points of its own for the field's response): 38 s on 16 vCPUs (AMD EPYC).", "Our DFT code, r²SCAN DFPT Γ-point phonons with their ground state (12 atoms, 480 k-points): 62 s on 16 vCPUs (AMD EPYC).", "pydefect, finite-size charge corrections, 11 runs: 2 to 3 s each on 4 vCPUs, summing to 23 s.", "Its runs, timed or not, include those on the perfect crystal, and the semilocal search for the defect's structures."]}}